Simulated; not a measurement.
{"formula": "Cs3K2NpO6", "space_group": "C2/m", "property": "orbital make-up of the electronic states", "method": {"name": "r²SCAN, with Löwdin's projections of the states", "program": "our DFT code", "known_error": "In our tests on 61 crystals, our DFT code and VASP agreed within 0.05 eV on a centre and 1 point on a share nine times in ten, but another choice of orbitals often changes a share by 10 to 60% of itself, and typically moves a centre by 0.1 eV, or by 0.3 for an early metal's d and 0.7 for a metal's p."}, "notes": ["Our DFT code projects the states on free atoms' orbitals, made orthogonal by Löwdin's method, and our own script averages over energy, so counts and shares are approximate.", "A shell's centre is the mean energy of the middle 80% of its filled states, over all its element's atoms, and its marks are the means around their 10% and 90% points. Its count includes its share of the bonds, so a formally empty shell has one too.", "What a shell has below the lowest energy that is counted, as in the 2s bands of N, O and F, is left out, so its count can be short.", "Energies are from the valence-band top, and states are counted down to −12 eV, or −17 for Cs 5p and K 3p. A shell may have gaps between its marks, so its centre is a mean and needn't be a level. Weight in a distant band can pull a mark far out, and the centre too.", "In reality the 5f states of Np are much changed by spin–orbit coupling and by correlation, which are left out, so their figures are only a rough guide.", "The shares of the highest filled and the lowest empty state are means over any states that are degenerate with them. Those within 0.3 eV can differ, since a flatter band nearby can outweigh that state.", "The rest of the states lies in shells that aren't named, such as most elements' outer s, or in no orbital, as between the atoms. Most metals' empty p shells aren't projected on, so their neighbours' counts and shares take in part of that weight.", "The empty d shell of Cs isn't projected on, so the other atoms' shares take in part of that weight.", "The d shell of Np is wide enough to take in part of the neighbours' states, so its weight in the filled states can be too high.", "These states are calculated without spin–orbit coupling, which would split Cs 5p.", "The remaining notes are on the crystal's structure and ground state.", "Where empty 5f levels set the gap, that in r²SCAN can be far narrower than a hybrid functional's, and we haven't tested it against measurement.", "With spin–orbit coupling a gap in r²SCAN is usually too narrow, so it needn't be nearer the real one than the gap without."], "structure": {"cell": {"a": 6.655, "b": 11.506, "c": 6.906, "beta": 107.85}, "sites": [["Cs", "2a", 0, 0, 0], ["Cs", "4g", 0, 0.3268, 0], ["K", "4h", 0, 0.1661, 0.5], ["Np", "2d", 0, 0.5, 0.5], ["O", "4i", 0.313, 0, 0.6868], ["O", "8j", 0.1843, 0.3754, 0.6756]], "relaxed_in": "r²SCAN", "starting_structure": "a calculated one from the Alexandria database"}, "values": {"filled_shells": {"Cs 5p": {"electrons_per_atom": 5.9, "centre_eV": -7.82, "lower_mark_eV": -8.7, "upper_mark_eV": -7.0}, "K 3p": {"electrons_per_atom": 6.0, "centre_eV": -12.23, "lower_mark_eV": -12.4, "upper_mark_eV": -12.1}, "Np 6d": {"electrons_per_atom": 1.8, "centre_eV": -2.51, "lower_mark_eV": -3.6, "upper_mark_eV": -2.2}, "Np 5f": {"electrons_per_atom": 3.5, "centre_eV": -1.58, "lower_mark_eV": -2.0, "upper_mark_eV": -0.5}, "O 2p": {"electrons_per_atom": 4.8, "centre_eV": -1.41, "lower_mark_eV": -2.7, "upper_mark_eV": -0.2}}, "shares_within_0.3_eV_of_the_valence_band_top_percent": {"O 2p": 84, "Np 5f": 7, "the rest": 10}, "shares_within_0.3_eV_of_the_conduction_band_bottom_percent": {"Np 5f": 100}, "shares_of_the_highest_filled_state_percent": {"O 2p": 83, "Np 5f": 7, "the rest": 10}, "shares_of_the_lowest_empty_state_percent": {"Np 5f": 99, "the rest": 1}}, "ground_state": {"method": "r²SCAN", "program": "our DFT code", "energy_above_hull_meV_per_atom": 7, "magnetic_order": "none"}, "notes_on_the_results": {"notes": ["The highest energy at which Cs 5p holds most of the states is −7.00 eV, and the next band begins 4.10 eV above that. The highest energy at which K 3p holds most of the states is −12.05 eV, and the next band begins 3.00 eV above that."]}, "run_times": {"this_property": ["Our DFT code, r²SCAN single point with density of states (12 atoms, 100 k-points, 900-point k-mesh for the density of states): 54 s on 16 vCPUs (Intel Xeon)."]}}